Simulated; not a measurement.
{"material": "amorphous Sn₅₇Ga₃₄Ge₉ oxide", "family": "amorphous oxide semiconductors", "design": {"base": "Sn", "second": "Ga", "second_percent": 34, "third": "Ge", "third_percent": 9, "fourth": null, "fourth_percent": 0}, "nominal_atomic_percent": {"Ga": 12.01, "Ge": 3.18, "O": 64.66, "Sn": 20.14}, "method": "One cell of this glass, which learned potentials quenched from the melt and DFT then relaxed. One cell's values scatter about the glass's. Springs kept the hot anions from pairing. So fast a quench leaves more disorder than a real glass has, and the composition may really crystallise or unmix. VASP then calculated the cells in r²SCAN+rVV10 at one k-point, without spin. A cell counts as relaxed if no force is over 0.15 eV/Å. A learned potential proposes how the ions follow a strain or a field, and directions in which it slides are pinned. That can leave one cell's modulus a fifth too high. The moduli are Voigt's averages, an upper bound. Neighbours are counted within 1.32 times the cation's usual distance to its three nearest anions, and their means are over the cations. The mean bond length averages each kind of bond's median. The formation energy is from the elements' crystals and molecules, whose runs had their own cutoff and k-meshes, with no correction. The electrons' responses are plain r²SCAN's. ε∞ is from our DFT code, by perturbation theory on a 3×3×3 mesh, with the cells as VASP had relaxed them. The ions' part of κ is VASP's, with Born charges from a finite field at one k-point. The spectrum is VASP's, of independent electrons on a 3×3×3 mesh, with the empty bands raised by HSE06's shift. Tauc's line is fitted where α is 30,000 to 200,000 per cm, and no gap is given where it ends well below the cells' lowest transitions. The index is at 633 nm, from our DFT code's ε∞, with that spectrum's dispersion.", "check_against_measurements": {"summary": "Against measurements on dense films and bulk glasses of oxides and oxynitrides, this method's mean error, and its root-mean-square error in a change, were: density 1% low and 5% (45 cases); Young's modulus 18% low and 21% (29 cases); index 1% high and 3% (34 cases); dielectric constant κ 3% low and 37% (76 cases); Tauc gap 13% low and 23% (31 cases, and 1 with no value). Over amorphous materials of all sorts, they were 1% high and 2% for 50 bond lengths, and 1% high and 13% for 53 coordination numbers. No formation energy or thermal conductivity was compared. Those cases had ε∞ from VASP's finite field at one k-point, so the index and κ with our DFT code's ε∞ haven't been compared with measurements.", "properties": {"density": {"bar": "met", "least_change_taken_as_resolved": "12%"}, "Young's modulus": {"bar": "missed, with an error in a change of 21% (23% among films), against a bar of 11% and 64% for predicting no change", "least_change_taken_as_resolved": "26%"}, "refractive index": {"bar": "missed, with an error in a change of 4.1% among films, against a bar of 3.5% and 19% for predicting no change", "least_change_taken_as_resolved": "7%"}, "dielectric constant κ": {"bar": "missed, with an error in a change of 37% (45% among films), against a bar of 15% and 90% for predicting no change", "least_change_taken_as_resolved": "57%"}, "mean bond length": {"bar": "missed, with an error in a change of 2.7% among films, against a bar of 2% and 22% for predicting no change", "least_change_taken_as_resolved": "4%"}, "mean coordination number": {"bar": "missed, with an error in a change of 13% (15% among films), against a bar of 10% and 69% for predicting no change", "least_change_taken_as_resolved": "17%"}}}, "atoms_in_the_cell": {"Ga": 12, "Ge": 3, "O": 64, "Sn": 20}, "density_g_per_cm3": 6.295, "youngs_modulus_gpa": 113.646, "mean_coordination": 5.657, "mean_bond_length_angstrom": 2.014, "formation_energy_ev_per_atom": -1.819, "static_dielectric_constant": 15.042, "refractive_index": 2.099, "bulk_modulus_gpa": 99.023, "shear_modulus_gpa": 43.419, "electronic_dielectric_constant": 4.217, "hse06_gap_between_levels_at_gamma_ev": 2.589, "failures": [], "structure_from_the_learned_potential": {"cubic_cell_side_angstrom": 10.578, "positions_angstrom": {"Ga": [[10.421, 4.07, 3.532], [5.764, 3.209, 9.21], [7.563, 8.629, 8.124], [5.335, 0.656, 7.58], [2.892, 9.161, 8.657], [2.54, 3.577, 8.036], [10.296, 4.156, 6.546], [8.55, 5.22, 9.151], [6.533, 4.444, 1.253], [8.196, 2.221, 7.649], [6.038, 5.382, 4.412], [4.815, 8.348, 6.255]], "Ge": [[5.13, 3.328, 6.19], [2.7, 3.538, 4.126], [4.531, 0.652, 0.207]], "O": [[3.494, 3.947, 5.657], [5.986, 4.996, 6.271], [6.22, 7.692, 7.215], [9.097, 9.141, 9.257], [7.02, 10.502, 7.399], [2.093, 3.071, 9.759], [7.582, 0.071, 3.734], [3.634, 9.686, 10.339], [2.049, 10.119, 5.483], [5.293, 1.168, 3.58], [9.304, 2.525, 2.838], [1.878, 1.901, 7.538], [4.678, 6.45, 3.84], [9.212, 7.731, 1.306], [0.194, 2.932, 5.267], [4.312, 4.022, 8.031], [7.227, 4.859, 2.997], [8.487, 6.706, 7.906], [9.912, 1.262, 7.638], [6.863, 8.483, 2.09], [8.244, 4.314, 0.283], [6.805, 2.542, 1.752], [3.571, 1.626, 1.23], [3.96, 6.741, 6.583], [5.145, 9.476, 4.901], [2.086, 7.531, 8.313], [3.737, 4.071, 2.795], [4.801, 1.418, 9.227], [9.591, 7.813, 4.12], [1.354, 4.821, 7.264], [3.618, 9.894, 2.819], [8.912, 0.399, 1.179], [6.682, 6.279, 1.034], [6.667, 4.902, 8.971], [10.145, 10.473, 5.058], [1.381, 7.663, 2.497], [4.219, 9.653, 7.506], [0.157, 7.439, 6.7], [0.896, 10.168, 2.748], [6.277, 2.576, 7.404], [10.293, 2.285, 0.023], [9.134, 3.861, 7.916], [2.182, 7.512, 4.782], [5.896, 3.403, 4.546], [1.205, 9.956, 8.436], [2.131, 5.447, 1.203], [4.416, 6.861, 9.397], [9.532, 5.132, 5.206], [4.972, 3.913, 0.258], [3.769, 7.698, 1.531], [8.096, 1.898, 5.639], [5.947, 10.56, 0.966], [1.066, 8.193, 0.04], [10.217, 6.15, 9.711], [8.562, 8.798, 6.509], [7.28, 6.862, 4.575], [7.429, 2.035, 9.417], [2.299, 1.836, 4.388], [6.7, 8.633, 9.874], [1.583, 4.943, 4.089], [9.872, 5.478, 2.389], [1.265, 3.003, 2.299], [1.333, 0.368, 0.42], [4.441, 1.52, 6.204]], "Sn": [[0.25, 1.3, 1.881], [0.708, 8.851, 4.287], [3.7, 0.42, 4.617], [1.994, 6.582, 6.522], [2.973, 3.533, 0.962], [8.161, 9.261, 0.548], [0.815, 1.157, 5.981], [8.199, 10.478, 5.631], [0.789, 1.248, 9.212], [0.118, 8.001, 8.755], [8.38, 2.327, 0.533], [5.76, 9.915, 2.921], [8.869, 6.924, 5.862], [0.365, 6.512, 1.001], [8.144, 6.712, 2.705], [5.362, 5.972, 7.913], [2.25, 9.259, 1.359], [7.214, 2.166, 3.699], [5.351, 7.542, 0.37], [2.94, 6.341, 2.977]]}}, "structure_relaxed_by_dft": {"cubic_cell_side_angstrom": 10.551, "positions_angstrom": {"Ga": [[10.371, 4.06, 3.527], [5.721, 3.218, 9.203], [7.555, 8.636, 8.089], [5.277, 0.62, 7.579], [3.03, 8.841, 8.714], [2.502, 3.562, 8.025], [10.189, 4.093, 6.527], [8.525, 5.216, 9.125], [6.503, 4.453, 1.242], [8.131, 2.141, 7.666], [6.029, 5.384, 4.416], [4.81, 8.294, 6.188]], "Ge": [[5.122, 3.33, 6.184], [2.678, 3.54, 4.142], [4.509, 0.665, 0.23]], "O": [[3.463, 3.936, 5.688], [5.974, 4.997, 6.282], [6.228, 7.658, 7.176], [9.119, 9.143, 9.214], [7.027, 10.536, 7.406], [2.086, 3.03, 9.75], [7.581, 0.093, 3.693], [3.674, 9.633, 10.367], [2.054, 10.086, 5.465], [5.275, 1.19, 3.56], [9.26, 2.528, 2.822], [1.894, 1.86, 7.52], [4.67, 6.466, 3.866], [9.201, 7.719, 1.273], [0.175, 2.9, 5.238], [4.265, 4.079, 8.064], [7.214, 4.865, 2.983], [8.53, 6.709, 7.869], [9.899, 1.213, 7.623], [6.853, 8.473, 2.065], [8.233, 4.325, 0.285], [6.774, 2.552, 1.736], [3.537, 1.627, 1.265], [3.925, 6.713, 6.572], [5.189, 9.479, 4.89], [2.031, 7.328, 8.249], [3.714, 4.093, 2.812], [4.74, 1.427, 9.21], [9.538, 7.808, 4.064], [1.28, 4.762, 7.229], [3.63, 9.853, 2.809], [8.905, 0.402, 1.205], [6.635, 6.288, 1.001], [6.612, 4.961, 8.998], [10.115, 10.448, 5.033], [1.355, 7.624, 2.495], [4.213, 9.574, 7.486], [0.184, 7.484, 6.542], [0.906, 10.133, 2.762], [6.236, 2.587, 7.419], [10.281, 2.229, 10.55], [9.045, 3.812, 7.911], [2.245, 7.527, 4.745], [5.864, 3.416, 4.532], [1.314, 9.817, 8.435], [2.124, 5.425, 1.199], [4.387, 7.14, 9.302], [9.472, 5.106, 5.178], [4.924, 3.928, 0.273], [3.751, 7.639, 1.533], [8.054, 1.916, 5.622], [5.951, 0.011, 0.968], [1.133, 8.133, 0.012], [10.184, 6.132, 9.68], [8.523, 8.796, 6.462], [7.247, 6.883, 4.556], [7.378, 2.025, 9.444], [2.291, 1.829, 4.368], [6.717, 8.653, 9.837], [1.573, 4.967, 4.145], [9.852, 5.469, 2.378], [1.243, 3.012, 2.316], [1.344, 0.332, 0.432], [4.436, 1.511, 6.179]], "Sn": [[0.263, 1.287, 1.884], [0.701, 8.81, 4.307], [3.695, 0.412, 4.596], [1.961, 6.471, 6.406], [2.946, 3.528, 0.971], [8.182, 9.258, 0.526], [0.827, 1.139, 5.959], [8.173, 10.475, 5.591], [0.826, 1.144, 9.178], [0.146, 7.975, 8.688], [8.381, 2.347, 0.554], [5.767, 9.908, 2.916], [8.837, 6.92, 5.822], [0.371, 6.487, 0.981], [8.137, 6.712, 2.688], [5.306, 5.987, 7.911], [2.245, 9.214, 1.37], [7.183, 2.189, 3.679], [5.351, 7.625, 0.396], [2.941, 6.331, 2.976]]}}, "run_times": ["r²SCAN response to a field in our DFT code, 4 runs (99 atoms): 26 to 32 s each on one H100."]}